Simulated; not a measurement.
{"formula": "Sr8AsP3Br4", "space_group": "R-3m", "property": "effective masses", "method": {"name": "r²SCAN+rVV10 without spin–orbit coupling or phonons, as the bare bands' conductivity masses, averaged over each edge's carriers at 300 K", "program": "The DFT code and BoltzTraP2 26.3.1", "known_error": "We have no test on bands as narrow as its holes', whose masses depend strongly on the functional, and whose real carriers often hop as small polarons, while in our tests the electrons' masses of 12 semiconductors were 8% off HSE06's."}, "notes": ["A carrier's mass is the harmonic mean over directions.", "The distance to the next band is the least at one k-point, among the states within 0.1 eV of the edge.", "Spin–orbit coupling splits a degenerate valence top, and can make the holes' density-of-states mass lighter.", "The calculated cell is nearly 4 copies of a smaller one. That folds the bands, so the next band can be the same one, brought from another wavevector.", "The remaining notes are on the crystal's structure and ground state.", "The gap in r²SCAN+rVV10 is typically 20 to 30% too narrow, by our tests."], "structure": {"cell": {"a": 8.934, "c": 21.962}, "sites": [["Sr", "6c", 0, 0, 0.2632], ["Sr", "18h", 0.165, 0.835, 0.5961], ["As", "3a", 0, 0, 0], ["P", "9e", 0.5, 0, 0], ["Br", "3b", 0, 0, 0.5], ["Br", "9d", 0.5, 0, 0.5]], "relaxed_in": "r²SCAN+rVV10", "starting_structure": "a calculated one from the Alexandria database"}, "values": {"electron_mass_mₑ": 0.46, "electron_density_of_states_mass_mₑ": 1.0, "effective_density_of_conduction_states_at_300_K_per_cm3": 2.5e+19, "distance_to_the_next_conduction_band_eV": 0.0, "hole_mass_mₑ": 3.1, "hole_masses_by_direction_mₑ": {"in the ab plane": 2.5, "along c": 5.7}, "hole_density_of_states_mass_mₑ": 4.8, "effective_density_of_valence_states_at_300_K_per_cm3": 2.6e+20, "distance_to_the_next_valence_band_eV": 0.0}, "ground_state": {"method": "r²SCAN+rVV10", "program": "dft", "energy_above_hull_meV_per_atom": 1, "magnetic_order": "none"}, "notes_on_the_results": {"notes": ["Three bands meet at the conduction bottom, to within 5 meV.", "Two bands meet at the valence top, to within 5 meV."]}, "run_times": {"this_property": ["r²SCAN+rVV10 single point with band energies, 6 runs (16 atoms, 3×3×3 k-mesh): from 11 s (bands at 19 k-points) to 47 s (bands at 320 k-points) on 16 vCPUs (Intel Xeon), summing to 2.9 min.", "BoltzTraP2, band interpolation and Boltzmann transport (16 atoms, 12 bands, 553 irreducible k-points): 13 s on 4 vCPUs (AMD EPYC).", "Together these used 46 vCPU-minutes."]}}